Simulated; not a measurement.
{"formula": "RbCu2SnCl8", "space_group": "P-1", "property": "magnetic ground state among collinear orders", "method": {"name": "r²SCAN+rVV10", "program": "dft", "known_error": "On insulators without a U in our tests, it told rightly whether a magnet has a net moment or is an antiferromagnet in 124 of 135, missed measured ordered moments by 0.4 μB on average, and gave an order to 9 of 22 that really have none. Its competing phases and elements may have used any of our builds. Put on one zero, their energies agreed within 0.13 meV per atom in nine of ten, but about one magnetic run in fifty ended in another state."}, "notes": ["The moments are spins alone, and a site's is that within a sphere whose radius is about 0.4 of its atom's shortest bond.", "A label such as Cl4 counts that element's sites, in the structure's order.", "The values with spin–orbit coupling rest on a further run, with no atom moved and the spins started along c. All the others leave it out.", "r²SCAN binds monovalent Cu in halides too weakly against divalent Cu and the metal, by 0.3 to 0.5 eV for each Cu atom in our tests against measurement. So it makes the real CuCl, CuBr and CuI unstable, and halides with less Cu too stable.", "Without a U, the gap in r²SCAN+rVV10 of a compound with moments on an open d shell can be several times too narrow."], "caution": "Some of these results are doubtful; see the notes after them.", "values": {"magnetic_order": "antiferromagnetic", "kind_of_order_is_decided_in_this_method": true, "net_moment_μB_per_formula_unit": 0.0, "site_moments_μB": {"Cu": [0.34, -0.34], "Cl4": [0.08, -0.08]}, "with_spin_orbit": {"sizes_of_spin_moments_μB": {"Cu": 0.34}}, "without_it_on_the_same_k_points": {"sizes_of_spin_moments_μB": {"Cu": 0.34}}, "list_of_orders": [{"order": "the ground state's order (spins opposed in none of the Cu–Cu pairs at 3.01 Å, none at 5.28 Å, none at 6.09 Å and all at 6.57 Å)", "energy_meV_per_magnetic_atom": -7.5}, {"order": "spins opposed in none of the Cu–Cu pairs at 3.01 Å, all at 5.28 Å, all at 6.09 Å and all at 6.57 Å", "energy_meV_per_magnetic_atom": -7.4}, {"order": "spins opposed in none of the Cu–Cu pairs at 3.01 Å, none at 5.28 Å, all at 6.09 Å and all at 6.57 Å", "energy_meV_per_magnetic_atom": -7.4}, {"order": "spins opposed in none of the Cu–Cu pairs at 3.01 Å, all at 5.28 Å, none at 6.09 Å and all at 6.57 Å", "energy_meV_per_magnetic_atom": -7.4}, {"order": "parallel spins", "energy_meV_per_magnetic_atom": 0}, {"order": "spins opposed in all of the Cu–Cu pairs at 3.01 Å, none at 5.28 Å, all at 6.09 Å and none at 6.57 Å", "energy_meV_per_magnetic_atom": 55}]}, "structure": {"cell": {"a": 6.093, "b": 6.572, "c": 8.258, "alpha": 74.99, "beta": 80.45, "gamma": 86.7}, "sites": [["Rb", "1a", 0, 0, 0], ["Cu", "2i", 0.483, 0.5207, 0.8166], ["Sn", "1g", 0, 0.5, 0.5], ["Cl", "2i", 0.091, 0.5208, 0.7804], ["Cl", "2i", 0.1738, 0.8305, 0.3656], ["Cl", "2i", 0.355, 0.3066, 0.4446], ["Cl", "2i", 0.4853, 0.238, 0.0321]], "relaxed_in": "r²SCAN+rVV10", "starting_structure": "a calculated one from the Alexandria database"}, "ground_state": {"method": "r²SCAN+rVV10", "program": "dft", "energy_above_hull_meV_per_atom": 35}, "notes_on_the_results": {"notes": ["By their coarse meshes of k-points, the list's energies can be several meV off.", "Spins are parallel out to 6.14 Å, and opposed in all of the Cu–Cu pairs at 6.57 Å and in all at 6.74 Å. The spins form alternating (010) layers, 6.3 Å apart.", "This is the lowest state found from 17 collinear starts. The list's distances and energies, per Cu, are from rougher runs with fewer k-points, on the structure relaxed from parallel spins. With the full k-points, and relaxed only where that promised a gain, this state lies 7.5 meV per Cu below parallel spins. Relaxing this order promised next to no gain, so its structure is the one to which the parallel start relaxed. The list leaves out further states, from 0.0 up. In the list, the state at +55 is a metal."]}}